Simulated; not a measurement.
{"formula": "SrTeSe2", "space_group": "Pm", "property": "Pockels effect", "method": {"name": "r²SCAN perturbation theory for χ⁽²⁾, the Raman tensors and the Born charges, and r²SCAN+rVV10 finite displacements for the vibrations at Γ, in a clamped cell at 0 K and at low optical frequency", "program": "The DFT code, with our own scripts for combining those by Veithen, Gonze and Ghosez's formula", "known_error": "In our tests on three crystals whose gaps in r²SCAN are under 1.5 eV, CdSe's r was 0.9 times the measured one, GaAs's 1.4 times, and CuCl's had the wrong sign."}, "notes": ["r is in Voigt's notation, with x along a, y along b and z normal to both. Symmetry gives the entries that aren't listed, and all change sign in the inverted crystal.", "Each largest value is over all polarisations of the light and directions of the field. The field's sense, which isn't given, is the one that makes r positive, and its parts' signs follow that.", "A field E changes the refractive index n by −n³rE/2.", "The electrons' and the ions' parts are given for the six largest entries only.", "The values leave out spin–orbit coupling.", "The remaining notes are on the crystal's structure and ground state.", "Without spin–orbit coupling, a narrow gap in r²SCAN+rVV10 of a compound of Sb, Te, Hg or Tl can be too wide as well as too narrow.", "With spin–orbit coupling a gap in r²SCAN+rVV10 is usually too narrow, so it needn't be nearer the real one than the gap without."], "structure": {"cell": {"a": 4.434, "b": 7.746, "c": 7.077, "beta": 92.34}, "sites": [["Sr", "1a", 0, 0, 0], ["Sr", "1b", 0.0126, 0.5, 0.3013], ["Te", "1a", 0.2559, 0, 0.4734], ["Te", "1b", 0.3258, 0.5, 0.8731], ["Se", "2c", -0.0094, 0.25, 0.6492], ["Se", "2c", 0.5133, 0.2546, 0.1405]], "relaxed_in": "r²SCAN+rVV10", "starting_structure": "a calculated one from the Alexandria database"}, "values": {"largest_r_pm_per_V": 67.9, "largest_n3r_pm_per_V": 2971, "largest_n3r_over_the_permittivity_along_the_field_pm_per_V": 98.2, "of_the_largest_r": {"light_polarised": "at θ = 13° from z and φ = 180° from x", "field": "at θ = 6° from z and φ = 0° from x", "electrons_part_pm_per_V": 15.6, "ions_part_pm_per_V": 52.3, "clamped_permittivity_along_the_field": 40.1, "vibrations_that_give_most": [{"frequency_cm-1": 41, "part_pm_per_V": 33.0, "kinetic_energy": "49% on Se, 30% on Te and 22% on Sr"}, {"frequency_cm-1": 106, "part_pm_per_V": 11.1, "kinetic_energy": "43% on Se, 40% on Sr and 17% on Te"}]}, "of_the_largest_n3r": {"light_polarised": "at θ = 43° from z and φ = 92° from x", "field": "at θ = 28° from z and φ = 80° from x", "refractive_index": 3.663, "r_pm_per_V": 60.5, "electrons_part_pm_per_V": 15.0, "ions_part_pm_per_V": 45.4, "vibrations_that_give_most": [{"frequency_cm-1": 41, "part_pm_per_V": 23.7, "kinetic_energy": "49% on Se, 30% on Te and 22% on Sr"}, {"frequency_cm-1": 106, "part_pm_per_V": 8.02, "kinetic_energy": "43% on Se, 40% on Sr and 17% on Te"}]}, "of_the_largest_n3r_over_the_permittivity": {"light_polarised": "at θ = 41° from z and φ = 91° from x", "field": "at θ = 56° from z and φ = 162° from x", "refractive_index": 3.659, "r_pm_per_V": 33.0, "electrons_part_pm_per_V": 9.76, "ions_part_pm_per_V": 23.3, "clamped_permittivity_along_the_field": 16.4, "vibrations_that_give_most": [{"frequency_cm-1": 41, "part_pm_per_V": 9.01, "kinetic_energy": "49% on Se, 30% on Te and 22% on Sr"}, {"frequency_cm-1": 106, "part_pm_per_V": 4.7, "kinetic_energy": "43% on Se, 40% on Sr and 17% on Te"}]}, "r_pm_per_V": {"r33": 63.7, "r23": 40.0, "r42": 28.0, "r53": -16.8, "r11": 6.47, "r13": -5.79, "r62": -5.58, "r31": 5.2, "r21": 4.87, "r51": -2.88}, "electrons_parts_pm_per_V": {"r33": 14.5, "r23": 8.21, "r42": 10.2, "r53": -4.62, "r11": 6.54, "r13": -1.61}, "ions_parts_pm_per_V": {"r33": 49.2, "r23": 31.8, "r42": 17.9, "r53": -12.2, "r11": -0.08, "r13": -4.18}, "refractive_indices_for_light_polarised": {"at θ = 83° from z and φ = 180° from x": 2.495, "at θ = 7° from z and φ = 0° from x": 3.534, "along b": 3.899}}, "ground_state": {"method": "r²SCAN+rVV10", "program": "dft", "energy_above_hull_meV_per_atom": 56, "magnetic_order": "none"}, "notes_on_the_results": {"notes": ["The electrons' response keeps r²SCAN's own gap, which is about 0.6 eV on its k-mesh, though a mesh can miss the band edges. The cell is clamped, as above its acoustic resonances, so the part that a piezoelectric strain adds is left out."]}, "run_times": {"this_property": ["r²SCAN DFPT Raman tensors and χ⁽²⁾ with their ground state (8 atoms, 60 k-points, 672-point k-mesh for the density and further k-points of its own for the field's response): 28 min on 16 vCPUs (Intel Xeon).", "r²SCAN+rVV10 finite-difference Γ-point phonons with their ground state (8 atoms, 90 k-points): 2.2 min on 16 vCPUs (Intel Xeon).", "r²SCAN DFPT permittivity and Born charges with their ground state (8 atoms, 90 k-points, 420-point k-mesh for the density and further k-points of its own for the field's response): 77 s on 16 vCPUs (AMD EPYC).", "Together these used 8.4 vCPU-hours."]}}